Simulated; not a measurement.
{"formula": "CeCo2As2", "space_group": "I4/mmm", "property": "Bader charges", "method": {"name": "r²SCAN, with Bader's analysis of the density", "program": "our DFT code", "known_error": "In our tests on over 100 crystals, our DFT code's and VASP's mean charges of an element differed by 0.01 e in the median, and by about 0.3 e at most, in perchlorates, where our DFT code's match a calculation with all the electrons."}, "notes": ["A Bader charge is not an oxidation state: in a salt it's usually smaller, and in an alloy it also counts how the atoms share the space.", "Our own script averages the atoms' charges, and gives any maximum of the density on a bond between two like atoms of a non-metal or metalloid to those atoms.", "Electrons between the atoms, as in an electride, count as an atom's unless the density has a maximum there.", "The remaining notes are on the crystal's structure and ground state.", "A real form can lie above another if it is made at high pressure or temperature. DFT can also misrank two forms, as r²SCAN puts rutile above anatase, and hcp Co above bcc.", "r²SCAN leaves the 4f electron of trivalent Ce at the Fermi level, which can make an insulator a metal. A partly filled 4f shell has several states in r²SCAN, and a calculation can end in one that is up to 0.1 eV per atom above the lowest. r²SCAN puts the magnetic metals Cr, Fe and Co too low in energy beside many of their compounds, so one that has been made can seem unstable, most of all where that element is among its competing phases.", "r²SCAN can give a metal moments that are too large, or that the real one lacks, and can choose the wrong order."], "caution": "The crystal's structure or ground state is in some doubt; see the notes after the results.", "structure": {"cell": {"a": 4.065, "c": 10.032}, "sites": [["Ce", "2a", 0, 0, 0], ["Co", "4d", 0, 0.5, 0.25], ["As", "4e", 0, 0, 0.3641]], "relaxed_in": "r²SCAN", "starting_structure": "a calculated one from the Materials Project"}, "values": {"mean_charges_e": {"Ce": 1.51, "Co": -0.01, "As": -0.75}, "mean_basin_volumes_Å3": {"Ce": 19.9, "Co": 12.5, "As": 19.0}}, "ground_state": {"method": "r²SCAN", "program": "our DFT code", "energy_above_hull_meV_per_atom": 41, "magnetic_order": "ferrimagnetic", "kind_of_order_is_decided_in_this_method": false}, "notes_on_the_results": {"notes": ["The remaining notes are on the crystal's structure and ground state.", "Another structure of this formula, one built by analogy with a form of ThCo₂As₂, in space group P4/nmm, lies 18 meV per atom below the crystal.", "The magnetic order is undecided, since the lowest states are too close to rank with confidence."]}, "run_times": {"this_property": ["Our DFT code, r²SCAN single point with Bader charges (5 atoms, 1,152 k-points, spin-polarised): 65 s on 4 vCPUs (AMD EPYC)."]}}